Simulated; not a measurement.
{"title": "The residual resistivity of HfN (rock salt) with Ru on sites of Hf, 12.0 for each 100 of all its sites, which is 24% of its Hf sites", "composition, at.%": {"Hf": 38.0, "N": 50.0, "Ru": 12.0}, "the perfect crystal": "HfN (rock salt), Fm-3m (225)", "series": ["The residual resistivity of HfN (rock salt) with Ru on sites of Hf", "The residual resistivity of HfN (rock salt) with defects, about 12 for each 100 of all the crystal's sites", "The residual resistivity of nitrides with Ru on sites of the other element, about 12 for each 100 of all the crystal's sites"], "method": "The Kubo–Greenwood formula, summed by our own script on the levels and velocities of plane-wave PAW DFT in VASP 6.6.1, in r²SCAN, PBEsol and LDA, all on structures that PBEsol relaxed at 520 eV on 2×2×2 k-points. Each method has one self-consistent run on each cell, on 8 other inequivalent k-points, at 400 eV, with a Gaussian smearing of 0.1 eV and the PBE PAW datasets N, Ru and Hf_pv. The runs have no spin, and no moments were tried. A periodic cell conducts perfectly by itself, so each one's conductivity, as a mean over directions, was summed with an added scattering rate η of 0.1 to 0.5 eV (a Lorentzian's half width), and fitted to 1/(ρ + aη) + cη. The result is the cells' mean ρ, and the extrapolation is our own. The atoms are at rest, so it leaves out phonons, as well as grain boundaries, surfaces, spin–orbit coupling and localisation beyond the cell.", "structures found by": "Three supercells of different shapes each had 104 Hf and 104 N sites. In each, 25 random Hf atoms were replaced by Ru. Each cell was shaken and relaxed on the learned potential PET-MAD, and PBEsol then relaxed its atoms and its cell. The disorder is frozen in, and wasn't annealed. We didn't calculate whether the crystal would hold so much, or would hold it in this form, so a real film may instead have other defects, clusters or a second phase.", "our tests": "We compared about 680 of our results with about 3 defects for each 100 sites, in PBEsol, with the dilute limit by another method and program, which they needn't match exactly. In hosts with ample carriers, about 530 defects with no spin gave a median of 0.99 times that limit, with four fifths between 0.78 and 1.22 times, and all between 0.3 and 2.5. Another 70 weak scatterers, whose limit is under 5 µΩ·cm, gave 0.8 to 2.3 times, and 34 that were run with spin 0.2 to 1.9. In semimetals and other hosts with few carriers, 46 gave 0.1 to 3.3 times. That leaves out the cases that we call unresolved and ten whose guests lay in another place, and no larger amount was compared. The functionals share these errors, so their spread is no bound on them.", "lab check": "This method narrowly passed its lab check on crystals. r²SCAN (or PBEsol, for three with moments) was off by a factor of 1.32 on average, where our limit for passing is 1.35, against the measured residual resistivities of 21 crystals with 2 to 26% of vacancies or solutes. It gave 0.6 to 1.3 times the measured value, but 3.5 times for one nitride whose perfect crystal is unstable. It put in the right order all ten pairs that differ only in amount, and whose measured values differ by over 20%. None had interstitials or exchanged atoms, and none was of NiAl, TiN, Ru, Mo, Rh or Ir.", "doubts": ["Some of these results are doubtful; see the notes after them."], "results": {"r²SCAN": {"the residual resistivity, in µΩ·cm": 537, "the same from each cell alone, µΩ·cm": [437, 578, 597], "the same from η of 0.2 to 0.6 eV, µΩ·cm": 497, "the same for the perfect crystal, which should give zero, µΩ·cm": 0.1, "states at the Fermi level, per eV and atom": 0.21, "the perfect crystal's states there": 0.28}, "PBEsol": {"the residual resistivity, in µΩ·cm": 452, "the same from each cell alone, µΩ·cm": [371, 490, 494], "the same from η of 0.2 to 0.6 eV, µΩ·cm": 424, "the same for the perfect crystal, which should give zero, µΩ·cm": 0.1, "states at the Fermi level, per eV and atom": 0.24, "the perfect crystal's states there": 0.29}, "LDA": {"the residual resistivity, in µΩ·cm": 446, "the same from each cell alone, µΩ·cm": [367, 485, 486], "the same from η of 0.2 to 0.6 eV, µΩ·cm": 419, "the same for the perfect crystal, which should give zero, µΩ·cm": 0.1, "states at the Fermi level, per eV and atom": 0.24, "the perfect crystal's states there": 0.29}}, "the methods' range, as % of their mean": 19, "the resistivity over the number of defects for each 100 of all the sites, µΩ·cm": {"r²SCAN": 45, "PBEsol": 38, "LDA": 37}, "each element's rough share of the states at the Fermi level within the atoms' spheres, in r²SCAN, %": {"Hf": 48, "N": 14, "Ru": 38}, "the relaxed cells, in PBEsol": {"density, g/cm³": 13.0, "the perfect crystal's density, g/cm³": 14.1, "swelling over the perfect crystal with as many sites, % by volume (unsure by 0.5 points or more)": -1.6, "the largest principal strain of any cell against the perfect crystal, at equal volumes, % (unsure by up to 2 points)": 1.6, "rms move of the atoms from their sites, Å": 0.21, "shortest and typical distance from an atom of the first element to the nearest of the second, Å": {"Ru–Ru": [2.7, 3.25], "Ru–Hf": [2.56, 2.85], "Ru–N": [1.95, 2.07], "Hf–Hf": [2.91, 3.07], "Hf–N": [2.03, 2.16], "N–N": [2.66, 2.97]}}, "the first cell": {"vectors, Å": [[6.683, -8.899, 6.735], [-11.208, -6.711, 0.02], [4.446, -6.617, -11.139]], "atoms, Å": [["N", -2.35, -18.1, -4.52], ["N", -2.26, -8.82, -8.86], ["N", 6.62, -15.46, -2.05], ["N", 9.06, -13.29, -2.22], ["N", -0.08, -17.76, -2.19], ["N", 2.32, -11.07, -6.65], ["N", 4.55, -8.91, -6.69], ["N", -4.48, -13.6, -6.64], ["N", 0.09, -15.57, -4.45], ["N", 1.98, -13.28, -4.6], ["N", 4.42, -11.13, -4.47], ["N", -4.59, -15.51, -4.45], ["N", 2.23, -15.61, -2.13], ["N", 4.87, -13.27, -1.73], ["N", 6.68, -11.13, -2.16], ["N", -2.31, -15.61, -2.02], ["N", -4.5, -8.88, -6.66], ["N", 4.45, -15.49, 0.13], ["N", 6.75, -13.36, 0.21], ["N", -2.33, -17.83, 0.04], ["N", -2.0, -11.01, -6.58], ["N", 0.02, -8.88, -6.62], ["N", 2.19, -6.67, -6.72], ["N", -6.92, -11.1, -6.66], ["N", -2.31, -13.07, -4.39], ["N", -0.09, -11.08, -4.47], ["N", 2.21, -8.86, -4.53], ["N", 4.58, -6.66, -4.41], ["N", -4.53, -11.04, -4.31], ["N", -0.15, -13.29, -2.1], ["N", 2.28, -11.03, -2.23], ["N", 4.45, -8.93, -2.27], ["N", -4.53, -13.34, -2.21], ["N", -0.05, -15.59, 0.03], ["N", 2.52, -13.46, 0.02], ["N", 4.42, -11.1, 0.03], ["N", -4.57, -15.64, 0.04], ["N", -4.66, -6.74, -4.48], ["N", 4.39, -13.3, 2.43], ["N", 6.63, -11.15, 2.2], ["N", -2.3, -15.62, 2.33], ["N", -2.25, -8.65, -4.43], ["N", 0.28, -6.66, -4.46], ["N", 2.22, -4.38, -4.43], ["N", -6.75, -8.92, -4.54], ["N", -2.28, -11.11, -2.16], ["N", -0.02, -8.91, -2.25], ["N", 2.24, -6.6, -2.21], ["N", -6.75, -11.14, -2.29], ["N", -2.49, -13.38, 0.05], ["N", 0.01, -11.05, 0.02], ["N", 2.22, -8.85, -0.03], ["N", 4.41, -6.83, 0.09], ["N", -4.49, -11.12, 0.05], ["N", -0.02, -13.38, 2.34], ["N", 2.22, -11.23, 2.08], ["N", 4.39, -8.93, 2.29], ["N", -4.59, -13.37, 2.32], ["N", -6.75, -6.7, -2.33], ["N", 2.18, -13.44, 4.53], ["N", 4.09, -11.11, 4.54], ["N", -4.58, -15.59, 4.55], ["N", -4.36, -8.9, -2.24], ["N", -2.28, -6.68, -2.06], ["N", 0.0, -4.37, -2.17], ["N", -8.59, -8.94, -2.23], ["N", -2.33, -8.94, 0.01], ["N", 0.03, -6.6, 0.0], ["N", 2.31, -4.35, 0.04], ["N", -6.84, -9.29, -0.22], ["N", -2.31, -11.15, 2.28], ["N", -0.02, -8.91, 2.29], ["N", 2.21, -6.68, 2.23], ["N", -6.88, -11.14, 2.18], ["N", -2.35, -13.41, 4.5], ["N", -0.07, -11.03, 4.49], ["N", 2.22, -8.63, 4.32], ["N", 4.42, -6.7, 4.54], ["N", 0.0, -17.78, -6.64], ["N", -6.72, -4.35, 0.07], ["N", 6.65, -18.01, -4.21], ["N", 8.84, -15.61, -4.42], ["N", 0.08, -20.01, -4.41], ["N", -4.41, -6.71, -0.04], ["N", -2.24, -4.44, 0.04], ["N", -0.09, -2.21, -0.07], ["N", -9.08, -6.74, -0.02], ["N", -4.57, -8.94, 2.24], ["N", -2.29, -6.65, 2.27], ["N", -0.1, -4.43, 2.26], ["N", -4.59, -15.57, -8.95], ["N", 2.19, -15.53, -6.63], ["N", 4.52, -13.26, -6.75], ["N", 6.77, -11.16, -6.62], ["N", -2.3, -15.66, -6.95], ["N", 2.2, -17.76, -4.42], ["N", 4.43, -15.48, -4.33], ["N", 6.94, -13.17, -4.08], ["N", -2.32, -13.37, -8.68], ["N", -0.05, -11.06, -8.84], ["N", 2.18, -8.81, -8.95], ["N", 4.38, -6.67, -8.94], ["N", -4.47, -11.07, -9.03], ["N", -0.09, -13.39, -6.66], ["Ru", 6.52, -15.98, -4.17], ["Ru", 9.05, -13.44, -4.43], ["Ru", -2.22, -17.85, -6.71], ["Ru", 4.0, -13.35, -4.64], ["Ru", 6.7, -11.02, -4.32], ["Ru", 6.9, -13.31, -1.97], ["Ru", 0.09, -11.17, -6.63], ["Ru", 2.32, -8.88, -6.77], ["Ru", -1.9, -15.44, -4.01], ["Ru", 1.86, -13.18, -2.65], ["Ru", 2.28, -15.58, 0.06], ["Ru", 4.6, -13.23, 0.29], ["Ru", -4.87, -11.61, -6.84], ["Ru", -2.3, -10.92, -4.4], ["Ru", 2.37, -6.57, -4.5], ["Ru", -0.32, -13.14, 0.04], ["Ru", -2.35, -6.41, -4.06], ["Ru", -0.08, -13.2, 4.62], ["Ru", 1.98, -10.67, 4.41], ["Ru", -6.54, -8.95, -2.29], ["Ru", -0.17, -2.19, -2.41], ["Ru", -6.76, -11.34, -0.14], ["Ru", 2.13, -4.46, 2.2], ["Ru", -8.97, -8.95, -0.08], ["Ru", -6.48, -6.48, 0.49], ["Hf", 6.74, -13.24, -6.11], ["Hf", 2.32, -20.07, -4.47], ["Hf", 4.48, -17.72, -4.4], ["Hf", -0.12, -13.34, -8.89], ["Hf", 2.11, -11.04, -8.8], ["Hf", 4.47, -8.85, -8.87], ["Hf", -0.23, -15.62, -6.62], ["Hf", 2.14, -13.3, -6.71], ["Hf", 4.54, -11.1, -6.66], ["Hf", -0.17, -17.75, -4.41], ["Hf", 2.2, -15.45, -4.38], ["Hf", 0.02, -20.05, -2.17], ["Hf", 2.23, -17.81, -2.12], ["Hf", 4.36, -15.19, -2.14], ["Hf", -4.46, -13.3, -8.89], ["Hf", -2.31, -11.11, -8.77], ["Hf", -0.1, -8.85, -8.8], ["Hf", 2.07, -6.54, -9.05], ["Hf", -4.3, -15.73, -6.52], ["Hf", -2.33, -13.15, -6.57], ["Hf", 4.41, -6.69, -6.67], ["Hf", -0.19, -13.34, -4.46], ["Hf", 2.16, -11.12, -4.47], ["Hf", 4.42, -8.85, -4.49], ["Hf", -2.36, -17.8, -2.36], ["Hf", 0.04, -15.46, -2.13], ["Hf", 4.45, -11.35, -2.36], ["Hf", 0.05, -17.82, 0.0], ["Hf", 6.63, -11.21, 0.01], ["Hf", -2.37, -8.83, -6.61], ["Hf", -0.07, -6.61, -6.58], ["Hf", 2.2, -4.43, -6.7], ["Hf", -4.45, -13.27, -4.48], ["Hf", -0.07, -8.85, -4.47], ["Hf", -4.5, -15.58, -2.26], ["Hf", -2.32, -13.38, -2.2], ["Hf", -0.01, -11.13, -2.19], ["Hf", 2.2, -8.82, -2.24], ["Hf", 4.45, -6.67, -2.22], ["Hf", -2.34, -15.55, 0.09], ["Hf", 2.16, -11.44, -0.11], ["Hf", 4.42, -8.96, -0.01], ["Hf", -2.35, -17.78, 2.36], ["Hf", -0.1, -15.55, 2.22], ["Hf", 2.2, -13.48, 2.17], ["Hf", 4.39, -11.16, 2.35], ["Hf", -6.71, -11.15, -4.51], ["Hf", -4.45, -8.89, -4.49], ["Hf", -0.09, -4.51, -4.36], ["Hf", -4.55, -11.09, -2.15], ["Hf", -2.22, -8.88, -2.23], ["Hf", -0.03, -6.66, -2.25], ["Hf", 2.28, -4.31, -2.18], ["Hf", -4.64, -13.33, 0.06], ["Hf", -2.21, -11.16, 0.07], ["Hf", -0.01, -8.83, -0.01], ["Hf", 2.25, -6.58, 0.05], ["Hf", -4.56, -15.62, 2.34], ["Hf", -2.27, -13.39, 2.28], ["Hf", 0.02, -11.2, 2.27], ["Hf", 2.16, -8.97, 2.21], ["Hf", 4.34, -6.57, 2.29], ["Hf", -2.19, -15.72, 4.58], ["Hf", 4.35, -8.94, 4.55], ["Hf", -4.62, -6.72, -2.23], ["Hf", -2.29, -4.45, -2.18], ["Hf", -4.68, -8.87, -0.03], ["Hf", -2.23, -6.69, 0.07], ["Hf", 0.07, -4.37, 0.03], ["Hf", -4.61, -11.14, 2.26], ["Hf", -2.24, -8.91, 2.24], ["Hf", 0.02, -6.66, 2.21], ["Hf", -4.62, -13.34, 4.57], ["Hf", -2.2, -11.16, 4.49], ["Hf", 0.08, -8.79, 4.6], ["Hf", -4.61, -4.54, -0.05], ["Hf", -2.38, -2.24, -0.05], ["Hf", -0.01, -0.04, -0.03], ["Hf", -6.9, -8.94, 1.98]]}, "notes_on_the_results": {"doubts": ["Above about 300 µΩ·cm, localisation and the functionals' too small gaps matter, so the true value may be far higher.", "A relaxation stopped early, with forces of up to 0.14 eV/Å and pressures of up to 0.1 GPa."]}, "run_times": ["relaxations with the learned potential PET-MAD, and not DFT, 4 runs (208 atoms): 17 to 112 s each on 4 vCPUs (AMD EPYC, Intel Xeon).", "PBEsol relaxation, in VASP, 10 runs (208 atoms): 1,002 to 9,946 s each on 32 vCPUs (AMD EPYC, Intel Xeon).", "r²SCAN single point with optical matrix elements, in VASP, 6 runs (208 atoms): 1,180 to 3,799 s each on 32 vCPUs (AMD EPYC, Intel Xeon).", "PBEsol single point with optical matrix elements, in VASP, 6 runs (208 atoms): 1,221 to 3,306 s each on 32 vCPUs (AMD EPYC, Intel Xeon).", "LDA single point with optical matrix elements, in VASP, 6 runs (208 atoms): 1,172 to 5,758 s each on 32 vCPUs (AMD EPYC, Intel Xeon)."]}